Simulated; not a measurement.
{"formula": "BaSr2PbO5", "space_group": "Immm", "property": "spin–orbit splittings at the band edges", "method": {"name": "r²SCAN with spin–orbit coupling", "program": "dft", "known_error": "In our tests on 11 semiconductors with no atom heavier than tellurium, r²SCAN's split-off energies were typically 5% under the measured ones (in Carrier and Wei, arXiv:cond-mat/0403409), while its gaps are usually too narrow, and its spin splittings have had only one test against measurement (Sakano et al., arXiv:1205.3005)."}, "notes": ["The bands, and so the gap, were made self-consistent with spin–orbit coupling, with no atom moved.", "The crystal has an inversion, which with time reversal keeps every level twofold, so no band's spins are split.", "Coordinates of k are in the reciprocal axes of the conventional cell.", "The remaining notes are on the crystal's structure and ground state.", "The gap in r²SCAN is typically 20 to 30% too narrow, by our tests."], "structure": {"cell": {"a": 4.177, "b": 6.121, "c": 12.033}, "sites": [["Ba", "2a", 0, 0, 0], ["Sr", "4j", 0.5, 0, 0.2857], ["Pb", "2c", 0.5, 0.5, 0], ["O", "2d", 0.5, 0, 0.5], ["O", "8l", 0, 0.2435, 0.3669]], "relaxed_in": "r²SCAN", "starting_structure": "a calculated one from the Alexandria database"}, "values": {"r²SCAN_gap_without_the_coupling_eV": 2.19, "r²SCAN_gap_with_the_coupling_eV": 2.2, "valence_top_at": "near k = (0.28, 0, 1)", "conduction_bottom_at": "Γ", "valence_spin_splitting_meV": 0, "valence_spin_splitting_coefficient_α_eV_Å": 0, "conduction_spin_splitting_meV": 0, "conduction_spin_splitting_coefficient_α_eV_Å": 0}, "ground_state": {"method": "r²SCAN", "program": "dft", "energy_above_hull_meV_per_atom": 47, "magnetic_order": "none"}, "notes_on_the_results": {"notes": ["Without the coupling, neither edge is a threefold level that lies clear of the other bands, so no split-off energy is given."]}, "run_times": {"this_property": ["r²SCAN+SOC single point with band energies (9 atoms, 72 k-points, with a search for the band edges over many further k-points): 11 s on 16 vCPUs (Intel Xeon)."]}}